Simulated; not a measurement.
{"formula": "Y6Ir2In", "space_group": "Immm", "property": "relaxed structure and formation energy", "method": {"name": "r²SCAN", "program": "dft", "known_error": "On alloys and other crystals with few anions or none in our tests, it missed measured formation enthalpies by 0.05 eV per atom and volumes by 1.5% on average. Its competing phases and elements may have used any of our builds. Put on one zero, their energies agreed within 0.13 meV per atom in nine of ten, but about one magnetic run in fifty ended in another state."}, "notes": ["A learned potential took the relaxation's first steps, and DFT finished it. No distortion of lower symmetry was looked for, except any that an order of spins or orbitals brings, so the crystal may be unstable against one.", "The values with spin–orbit coupling rest on a further run, with no atom moved. All the others leave it out.", "The hull is built from a list of measured and predicted phases of these elements, in the same method. Most of those were relaxed by a learned potential and then loosely by DFT, which in a few left the potential's cell as it was.", "In our tests the cohesive energies of 22 transition metals missed by 0.4 eV per atom on average, and a compound carries its elements' errors in proportion.", "The states at the Fermi level are averaged over about 0.1 eV.", "A label such as Y1 counts that element's sites, in the structure's order.", "The formation energy is relative to hcp Y (ferromagnetic in r²SCAN, unlike the real metal; the moments lower that metal by about 40 meV per Y atom), fcc Ir and tetragonal In.", "Our list of phases has no other structure of this formula, so none was compared."], "values": {"formation_energy_eV_per_atom": -0.676, "energy_above_hull_meV_per_atom": 19, "cohesive_energy_eV_per_atom": 5.27, "band_gap_eV": 0.0, "states_at_fermi_level_per_eV_per_atom": 0.7, "unenhanced_sommerfeld_coefficient_mJ_per_K2_per_mol_of_atoms": 1.65, "density_g_per_cm3": 7.23, "volume_Å3_per_atom": 26.37, "magnetic_order": "none", "formation_energy_with_spin_orbit_eV_per_atom": -0.67, "band_gap_with_spin_orbit_eV": 0.0, "states_at_fermi_level_with_spin_orbit_per_eV_per_atom": 0.72, "dimensions_of_bonding": 3, "is_polar": false, "nearest_neighbours_Å": {"Ir–Ir": 2.64, "Y–Ir": 2.76, "Y–In": 3.16}, "neighbours": {"Y1": "2 Ir at 2.76 and 3.19 Å, 2 In at 3.16 and 3.35 Å and 8 Y at 3.45 to 3.67 Å", "Y2": "3 Ir (1 at 2.76 and 2 at 2.99 Å), 1 In at 3.43 Å and 10 Y at 3.45 to 3.85 Å", "Y3": "3 Ir (2 at 3.00 and 1 at 3.06 Å), 2 In at 3.22 and 3.69 Å and 9 Y at 3.53 to 3.85 Å", "Ir1": "8 Y (2 at 2.76, 4 at 2.99 and 2 at 3.06 Å), 1 In at 3.22 Å and 1 Ir at 3.25 Å", "Ir2": "1 Ir at 2.64 Å and 8 Y (2 at 2.76, 4 at 3.00 and 2 at 3.19 Å)", "In1": "12 Y (4 at 3.35, 4 at 3.43 and 4 at 3.69 Å) [icosahedron]", "In2": "8 Y (4 at 3.16 and 4 at 3.22 Å) and 2 Ir at 3.22 Å"}, "lowest_mixture_of_other_formulas": [{"formula": "Y8IrIn3", "space_group": "P6_3mc", "share_of_atoms": 0.444, "formation_energy_eV_per_atom": -0.608, "structure_is_by_analogy": true}, {"formula": "Y7Ir3", "space_group": "Pnma", "share_of_atoms": 0.309, "formation_energy_eV_per_atom": -0.713, "structure_is_by_analogy": true}, {"formula": "Y5Ir3", "space_group": "P4/ncc", "share_of_atoms": 0.247, "formation_energy_eV_per_atom": -0.832, "structure_is_from": "the Materials Project"}], "energy_above_that_mixture_meV_per_atom": 19}, "structure": {"cell": {"a": 9.466, "b": 9.687, "c": 10.352}, "sites": [["Y", "8l", 0, 0.2959, 0.2382], ["Y", "8m", 0.1891, 0, 0.17], ["Y", "8n", 0.285, 0.3179, 0], ["Ir", "4g", 0, 0.1677, 0], ["Ir", "4i", 0, 0, 0.3727], ["In", "2b", 0, 0.5, 0.5], ["In", "2d", 0.5, 0, 0.5]], "relaxed_in": "r²SCAN", "before_relaxation": {"source": "a calculated one from the Alexandria database", "space_group": "Immm", "cell": {"a": 9.461, "b": 9.653, "c": 10.435}, "sites": [["Y", "8l", 0, 0.2961, 0.2392], ["Y", "8m", 0.1911, 0, 0.1705], ["Y", "8n", 0.2849, 0.3171, 0], ["Ir", "4g", 0, 0.1671, 0], ["Ir", "4i", 0, 0, 0.3716], ["In", "2b", 0, 0.5, 0.5], ["In", "2d", 0.5, 0, 0.5]]}}, "notes_on_the_results": {"notes": ["The relaxed crystal is itself among the listed phases, one from Alexandria.", "No lower state came from starting with parallel or opposed spins."]}, "run_times": {"relaxation_and_ground_state": ["The learned potential PET-MAD, first guess at the structure, which DFT may not use (18 atoms): 8 s on 4 vCPUs (Intel Xeon).", "r²SCAN single point, 2 runs (18 atoms): 22 s (4×4×4 k-mesh, light settings) and 59 s (3×3×3 k-mesh, spin-polarised) on 4 vCPUs (AMD EPYC).", "r²SCAN single point, 10 runs (18 atoms): from 15 s (192 k-points) to 39 s (4×4×4 k-mesh, spin-polarised, light settings) on 16 vCPUs (AMD EPYC), summing to 3.9 min.", "r²SCAN relaxation (18 atoms, 96 k-points, 6 steps): 21 s on 16 vCPUs (AMD EPYC).", "r²SCAN single point with band energies (18 atoms, 96 k-points, bands at 107 k-points): 31 s on 16 vCPUs (AMD EPYC).", "r²SCAN single point with density of states (18 atoms, 45 k-points, 360-point k-mesh for the density of states): 17 s on 16 vCPUs (AMD EPYC).", "r²SCAN+SOC single point with density of states (18 atoms, 45 k-points, 360-point k-mesh for the density of states): 61 s on 16 vCPUs (AMD EPYC).", "Together these used 1.7 vCPU-hours."]}}